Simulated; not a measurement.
{"series": "Scattering at RuAl(100), ending in Al, under a thin layer or a sheet", "what_changes": "the layer", "about": "These values are gathered from the members' own records, and the series may have further members that aren't given here. A pair of members is compared in the methods that have both. The methods disagree on it if two put it in opposite orders, each by more than any stated margin, and it's otherwise too close to tell if one is within that margin. Signs are counted likewise. A percentage is null where the mean size is within the margin. Agreement between methods doesn't show that they're right.", "quantities": [{"quantity": "drift_lost", "methods_and_checks": ["Plane-wave PAW DFT in the DFT code gave the probabilities with which the face reflects each Bloch state at the Fermi level of a half-infinite crystal into each other one. Boltzmann's equation then gave what that costs a current along the face, with the crystal's own band velocities and one mean free path for all states. Nothing is fitted. Structures were relaxed in r²SCAN (with rVV10 under a sheet), in cells about 1 nm wide, but for steps and ordered layers. A learned potential first relaxed any defects and roughness, and annealed or melted any cover that was laid at random, which may have ordered. All methods share those structures. Faces and their endings were chosen by their geometry, and not by their energies. drift_lost is 0 for a face that keeps every electron's velocity along it, and 1 for a diffuse one, and it passes 1 where electrons are turned back. One minus it is the specularity that gives a thick film the same resistivity under Fuchs' boundary condition on this crystal's own Fermi surface. That isn't the one that the free-electron formula would fit, nor the share that keeps its wavevector. The added resistivity times the thickness is for one such face on a film that is much thicker than the mean free path, and doesn't depend on that path. Both are means over the current's directions in the face, unless one is named. A point defect's cross-section is the rise in drift_lost over the flat bare face's, times the area for each defect. The atoms are frozen. Left out are roughness on scales beyond the cell, any conduction by surface states or by a covering layer itself, collisions while an electron lingers at the face, and a thin film's own quantised bands. This method missed its lab check. The main method differed from 14 measured rises in resistivity of thin single-crystal films, of 6 elemental metals, by a factor of 1.8 on average (all too low), with a guessed roughness or cover and the other face diffuse. In the one magnet it was over fourfold too low. It differed from 12 measured effects of covering or roughening a face by a factor of 2.0 on average, and on differences between one metal's covers did hardly better than predicting none. Nearly all of those measurements are from one laboratory. No compound has a firm check. Earlier calculations of scattering at faces missed too. For adsorbates in eight small cells, a cutoff of 570 eV, a thicker slab and a denser self-consistent mesh each moved drift_lost by at most 1.5%, four times the summed k-points by at most 3% (but one bare face's by 7%), and a deeper and finer relaxation by at most 6%. Cells 1.5 times as wide moved it by at most 3% for four rough faces and by +13% for an oxidised one, and raised four lone adsorbates' cross-sections by 0 to 23%. A smearing of 0.2 eV can itself change a face's reflections. Quantum wave packets, in tight-binding models fitted to DFT, were run on wide unrelaxed films 4 to 10 nm thick, with a lifetime of 15 fs. Their rise over the bulk's resistivity was the following multiple of this model's for the same finite film: 1.07 to 1.4 for rough Cu(111) and Cu(100), 1.4 to 1.6 for rough Rh(111), 1.6 to 2.4 for rough Mo(100), 0.8 to 0.9 for flat Cu(111), 1.2 to 1.3 for flat Rh(111), and 1.6 to 1.9 for flat Mo(100). On flat Cu(100) they gave a rise of 2 to 4%, where this model gives under 0.5%."], "members": [{"member": "flat and bare", "r²SCAN": 0.014, "PBEsol": 0.013, "LAK": 0.014}, {"member": "a thin quenched layer of Al2O3"}, {"member": "a thin quenched layer of SiO2"}, {"member": "a thin quenched layer of TiN", "note": "So thin a layer of TiN can crystallise as it cools, and its scattering then hangs on how its count of atoms fits the cell. Here each sample formed planes, of 2+31+29 or 1+30+31 atoms. Sample 1 of the layer is at least partly crystalline: in its most ordered slice of 16 heavy atoms, the strongest Bragg peak off the normal is 0.99 of the way from that of random places to a lattice's. Sample 2 of the layer is at least partly crystalline: in its most ordered slice of 16 heavy atoms, the strongest Bragg peak off the normal is 0.99 of the way from that of random places to a lattice's. Its two samples' drift_lost differs by 0.15. Its own record has a further doubt."}]}]}